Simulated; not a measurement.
{"formula": "VCrRhIr", "space_group": "Pmmm", "property": "electric field gradients and quadrupole couplings", "method": {"name": "r²SCAN", "program": "dft", "known_error": "These runs use the DFT code's usual PAW data, as the ground state did."}, "notes": ["The gradients are for atoms at rest. Vzz is the tensor's principal value of largest size. A coupling is the size of eQVzz/h, for the isotope's tabulated quadrupole moment Q (Stone, IAEA, INDC(NDS)-0833, 2021).", "Spin–orbit coupling is left out, which can move the gradients at and beside Ir. In our tests it moved some heavy elements' by next to nothing, and Bi's in Bi₂Se₃ by over half.", "The gradients are those of the magnetic state, whose order, uneven filling of the orbitals or slight distortion can give a site a gradient or an asymmetry that the structure's symmetry forbids. Where it makes a site's atoms differ, the largest is given. An NQR line leaves out the hyperfine field of that order, which would split it.", "The remaining notes are on the crystal's structure and ground state.", "r²SCAN puts the magnetic metals Cr, Fe and Co too low in energy beside many of their compounds, so one that has been made can seem unstable, most of all where that element is among its competing phases.", "r²SCAN can give a metal moments that are too large, or that the real one lacks, and can choose the wrong order."], "caution": "Some of these results are doubtful; see the notes after them.", "structure": {"cell": {"a": 3.595, "b": 3.902, "c": 3.858}, "sites": [["V", "1a", 0, 0, 0], ["Cr", "1g", 0, 0.5, 0.5], ["Rh", "1f", 0.5, 0.5, 0], ["Ir", "1d", 0.5, 0, 0.5]], "relaxed_in": "r²SCAN", "starting_structure": "a calculated one from the Alexandria database"}, "values": {"sites": {"V": {"Vzz_1e21_V_per_m2": 1.06, "asymmetry": 0.93, "isotope": "51V", "quadrupole_coupling_size_MHz": 1.33, "highest_NQR_line_MHz": 0.258}, "Cr": {"Vzz_1e21_V_per_m2": -1.53, "asymmetry": 0.55, "isotope": "53Cr", "quadrupole_coupling_size_MHz": 5.54, "highest_NQR_line_MHz": 2.91}, "Rh": {"Vzz_1e21_V_per_m2": 4.68, "asymmetry": 0.1}, "Ir": {"Vzz_1e21_V_per_m2": 10.4, "asymmetry": 0.15, "Vzz_axis": "along a", "isotope": "191Ir", "quadrupole_coupling_size_MHz": 206, "highest_NQR_line_MHz": 103}}}, "ground_state": {"method": "r²SCAN", "program": "dft", "energy_above_hull_meV_per_atom": 39, "magnetic_order": "antiferromagnetic"}, "notes_on_the_results": {"notes": ["By Löwdin's projections in the DFT code, Ir's d orbitals hold 7.96 electrons, and dxy + dx²−y² − (dxz + dyz)/2 − dz² is −0.02, with z along the axis of Vzz. These counts move charge from anions to cations, so they compare only between sites with like neighbours, and to about 0.03 electron. A positive imbalance makes Vzz more positive, but uneven p orbitals, which aren't counted, often outweigh it.", "The gradient at Ir is less sure than the known error says.", "At V, Cr and Rh, a coarser mesh of k-points may change the gradient by up to a quarter, or by 0.04 × 10²¹ V/m² where it is small.", "Where the asymmetry is near 1, Vzz's sign and axis say little."]}, "run_times": {"this_property": ["r²SCAN single point with electric field gradients (8 atoms, 16×16×16 k-mesh, spin-polarised): 3.9 min on 16 vCPUs (Intel Xeon).", "r²SCAN single point with electric field gradients on a coarser k-mesh as a check (8 atoms, 12×12×12 k-mesh, spin-polarised): 34 s on 16 vCPUs (Intel Xeon).", "r²SCAN single point (8 atoms, 784 k-points, spin-polarised): 23 s on 16 vCPUs (AMD EPYC).", "Together these used 78 vCPU-minutes."]}}